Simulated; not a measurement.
{"formula": "NbWTe4", "space_group": "Cm", "property": "one free layer's structure and bands, and the energy to peel it off the crystal", "method": {"name": "r²SCAN+rVV10", "program": "dft", "known_error": "In our tests its exfoliation energies lay within the wide scatter of measurements for three crystals and 35% under the one measurement for a fourth, and of gapless layers only graphene has been compared, whose work function it put 0.3 eV too low."}, "notes": ["Energies are for each Å² that the layer has in the crystal.", "The layer's values leave out spin–orbit coupling.", "The shortest contact between the crystal's layers is Te–Te.", "The layer was relaxed with about 14 Å of vacuum between its images, keeping its symmetry, and wasn't tested for distortions or unstable vibrations. Its cell is converged to about 0.3% by its stress, with any steps made between relaxations in fixed cells.", "The space group and the ground state are the bulk crystal's, as are the sizes of the errors in the later notes, though their warnings about the method hold for the layer too."], "values": {"exfoliation_energy_meV_per_Å2": 23.9, "exfoliation_energy_meV_per_atom": 92, "exfoliation_energy_without_relaxing_the_layer_meV_per_Å2": 29.3, "layer_band_gap_eV": 0.0, "layer_states_at_fermi_level_per_eV_per_atom": 0.26, "layer_work_function_eV": 4.99, "layer_magnetic_order": "none", "layer_thickness_between_outermost_nuclei_Å": 4.26, "layer_strain_when_freed_percent": {"least": -5.5, "greatest": 0.0}, "layer_spacing_in_the_crystal_Å": 6.78, "shortest_contact_between_layers_Å": 3.74}, "structure": {"free_layer": {"layer_group_in_its_standard_setting": "pm11", "cell": {"a": 3.35, "b": 6.523, "gamma": 90.0}, "columns": ["element", "x", "y", "height_Å"], "atoms": [["Nb", 0.0, 0.056, 0.056], ["W", 0.5, 0.6934, -0.097], ["Te", 0.0, 0.7984, -2.129], ["Te", 0.5, 0.3139, -1.601], ["Te", 0.0, 0.4476, 1.5], ["Te", 0.5, 0.9345, 2.129]], "relaxed_in": "r²SCAN+rVV10"}, "bulk_crystal": {"cell": {"a": 14.502, "b": 3.546, "c": 6.52, "beta": 110.8}, "sites": [["Nb", "2a", 0, 0, 0], ["W", "2a", 0.4858, 0, 0.6293], ["Te", "2a", 0.0956, 0, 0.4746], ["Te", "2a", 0.389, 0, 0.167], ["Te", "2a", 0.6467, 0, 1.0096], ["Te", "2a", 0.8408, 0, 0.6114]], "relaxed_in": "r²SCAN+rVV10", "starting_structure": "a calculated one from the Alexandria database"}}, "ground_state": {"method": "r²SCAN+rVV10", "program": "dft", "energy_above_hull_meV_per_atom": 18, "magnetic_order": "none"}, "run_times": {"this_property": ["r²SCAN+rVV10 single point, 13 runs (6 atoms): from 21 s (144 k-points, spin-polarised, cell with vacuum) to 49 s (1,440 k-points) on 16 vCPUs (AMD EPYC), summing to 7.7 min.", "r²SCAN+rVV10 single point, 2 runs (6 atoms, cell with vacuum): 19 s (144 k-points) and 27 s (153 k-points) on 4 vCPUs (AMD EPYC).", "r²SCAN+rVV10 relaxation in a fixed cell, 7 runs (6 atoms, 144 k-points, cell with vacuum): from 10 s to 19 s (both of those: 6 steps) on 16 vCPUs (AMD EPYC), summing to 1.7 min.", "r²SCAN+rVV10 single point with band energies (6 atoms, 153 k-points, bands at 172 k-points, cell with vacuum): 19 s on 16 vCPUs (AMD EPYC).", "Together these used 2.7 vCPU-hours."]}}